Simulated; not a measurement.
{"formula": "RbNa2LaBr6", "space_group": "R3", "property": "Bader charges", "method": {"name": "r²SCAN+rVV10, with Bader's analysis of the density", "program": "our DFT code", "known_error": "In our tests on over 100 crystals, our DFT code's and VASP's mean charges of an element differed by 0.01 e in the median, and by about 0.3 e at most, in perchlorates, where our DFT code's match a calculation with all the electrons."}, "notes": ["A Bader charge is not an oxidation state: in a salt it's usually smaller, and in an alloy it also counts how the atoms share the space.", "Our own script averages the atoms' charges, and gives any maximum of the density on a bond between two like atoms of a non-metal or metalloid to those atoms.", "The remaining notes are on the crystal's structure and ground state.", "The gap of a halide in r²SCAN+rVV10 is typically 25 to 35% too narrow, by our tests."], "structure": {"cell": {"a": 7.615, "c": 20.418}, "sites": [["Rb", "3a", 0, 0, 0], ["Na", "3a", 0, 0, 0.207], ["Na", "3a", 0, 0, 0.7208], ["La", "3a", 0, 0, 0.525], ["Br", "9b", -0.0059, 0.319, 0.1241], ["Br", "9b", 0.0902, 0.7444, 0.2878]], "relaxed_in": "r²SCAN+rVV10", "starting_structure": "a calculated one from the Alexandria database"}, "values": {"mean_charges_e": {"Rb": 0.86, "Na": 0.88, "La": 2.03, "Br": -0.77}, "mean_basin_volumes_Å3": {"Rb": 29.2, "Na": 9.6, "La": 22.4, "Br": 44.1}}, "ground_state": {"method": "r²SCAN+rVV10", "program": "our DFT code", "energy_above_hull_meV_per_atom": 62, "magnetic_order": "none"}, "run_times": {"this_property": ["Our DFT code, r²SCAN+rVV10 single point with Bader charges (10 atoms, 5×5×5 k-mesh): 40 s on 4 vCPUs (Intel Xeon)."]}}